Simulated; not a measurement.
{"formula": "La5Al3", "space_group": "I4/mcm", "property": "electric field gradients and quadrupole couplings", "method": {"name": "r²SCAN", "program": "dft", "known_error": "In our tests on 74 crystals, none a known magnet or with a U, 83 quadrupole couplings lay typically 10% from the measured ones, but small ones can be far off, and in four salts with nearly degenerate d orbitals Fe's Mössbauer splittings were mostly 1.6 to 3 times too large."}, "notes": ["The gradients are for atoms at rest. Vzz is the tensor's principal value of largest size. A coupling is the size of eQVzz/h, for the isotope's tabulated quadrupole moment Q (Stone, IAEA, INDC(NDS)-0833, 2021). A site's number counts its element's sites in the structure's order.", "The gradients are those of the magnetic state, whose order, uneven filling of the orbitals or slight distortion can give a site a gradient or an asymmetry that the structure's symmetry forbids. Where it makes a site's atoms differ, the largest is given. An NQR line leaves out the hyperfine field of that order, which would split it."], "caution": "Some of these results are doubtful; see the notes after them.", "structure": {"cell": {"a": 12.77, "c": 5.974}, "sites": [["La", "4b", 0, 0.5, 0.25], ["La", "16k", 0.0869, 0.2202, 0], ["Al", "4a", 0, 0, 0.25], ["Al", "8h", 0.16, 0.66, 0]], "relaxed_in": "r²SCAN", "starting_structure": "a guess, made by putting other elements into another crystal's structure, and relaxing or resizing it with learned potentials"}, "values": {"sites": {"La1": {"Vzz_1e21_V_per_m2": 32.4, "asymmetry": 0.0, "isotope": "139La", "quadrupole_coupling_size_MHz": 161, "highest_NQR_line_MHz": 34.6}, "La2": {"Vzz_1e21_V_per_m2": -9.77, "asymmetry": 0.02, "isotope": "139La", "quadrupole_coupling_size_MHz": 48.6, "highest_NQR_line_MHz": 10.4}, "Al1": {"Vzz_1e21_V_per_m2": 2.0, "asymmetry": 0.0, "Vzz_axis": "along c (towards a neighbouring Al)", "isotope": "27Al", "quadrupole_coupling_size_MHz": 7.07, "highest_NQR_line_MHz": 2.12}, "Al2": {"Vzz_1e21_V_per_m2": -0.19, "asymmetry": 0.12, "Vzz_axis": "at right angles to c", "isotope": "27Al", "quadrupole_coupling_size_MHz": 0.673, "highest_NQR_line_MHz": 0.201}}}, "ground_state": {"method": "r²SCAN", "program": "dft", "energy_above_hull_meV_per_atom": 43, "magnetic_order": "ferromagnetic", "kind_of_order_is_decided_in_this_method": false}, "notes_on_the_results": {"notes": ["By Löwdin's projections, Al1's p orbital along the axis of Vzz holds 0.65 electrons, and the two across it 0.81 each on average; Al2's p orbital along the axis of Vzz holds 0.82 electrons, and the two across it 0.76 each on average. These counts move charge from anions to cations, so they compare only between sites with like neighbours, and to about 0.03 electron. In our tests an imbalance of under 0.2 electron followed the gradient poorly.", "At La1 and La2, a coarser mesh of k-points may change the gradient by up to a quarter, or by 0.04 × 10²¹ V/m² where it is small.", "The remaining notes are on the crystal's structure and ground state.", "The magnetic order is undecided, since a rougher run with opposed spins, which are slight within the atomic spheres, ended near or below parallel spins and wasn't followed up. DFT often gives a metal weak moments that the real one lacks, so this one's may not be real."]}, "run_times": {"this_property": ["r²SCAN single point with electric field gradients, 2 runs (16 atoms, spin-polarised): 39 s (180 k-points) and 60 s (375 k-points) on 16 vCPUs (AMD EPYC).", "r²SCAN single point (16 atoms, 180 k-points, spin-polarised): 58 s on 16 vCPUs (AMD EPYC).", "Together these used 42 vCPU-minutes."]}}